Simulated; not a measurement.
{"fragment": "SiCl2SiCl3", "formula": "Si2Cl5", "face": "C49-TiSi₂(021)", "about": "Part of a network of reactions for the thermal atomic layer deposition of TiSi2 on itself. The slab was cut from the crystal at rev-vdW-DF2's lattice (a = 3.537, b = 13.585, c = 3.572 Å), and is 8.6 Å thick, with its lowest 56% of atoms held and Si outermost. In rev-vdW-DF2 it had the lowest surface energy, by only 0.1%, of 34 endings of 9 low-index faces that aren't polar, each in its smallest cell, at chemical potentials midway between those of the film's equilibria with its two neighbouring solids. In rev-vdW-DF2's tests of this slab with Cl, CO and an adatom, a finer k-mesh than the energies' moved an energy of adsorption by up to 0.010 eV (0.7%), a wider cell (where the site was the same) by 0.01 eV (0.8%), and more held layers by 0.04 eV (3.3%), where the percentages are of those energies' mean size. By rev-vdW-DF2's static energies this ending would take up more Si even at the film's Si-poor limit, so a lone fragment here binds to a face that would probably be partly covered. The solid TiSi2 of a cycle's reactions is the usual form, against which this one's static energy is -0.015 eV an atom in rev-vdW-DF2. The film is taken to be this form of the crystal, though it may grow in another, or be amorphous.", "method": "Plane-wave PAW DFT. rev-vdW-DF2 made the structures and vibrations, from starts that learned potentials proposed, and r²SCAN+rVV10, optB88-vdW and RPBE are single points on those structures. optB88-vdW is close kin to rev-vdW-DF2, so their agreement shows little, and RPBE has no dispersion, so it binds large fragments too weakly. A star marks what is adsorbed. Each fragment is alone in its cell on a clean face, where a film that grows is crowded and rough. Energies are electronic, with no zero-point energy unless they say so. The slab is Ti30Si60, with its lowest 50 atoms held, in a cell of 1.36 nm² by 27.5 Å, with a dipole correction. Its k-mesh is 2×2 shifted for structures and 3×3 for energies, which are extrapolated from a Gaussian smearing of 0.2 eV. Each energy had a search for lower electronic states. rev-vdW-DF2's also tested for a magnet, and the other methods have spin only where it found one. Free molecules and solids were relaxed in rev-vdW-DF2 too, in cells and meshes of their own, and each method has one cutoff for them and the slab. Atoms count as bonded within 1.22 times the sum of their covalent radii plus 0.1 Å, and hollows of different stacking aren't told apart. Wavenumbers are with the slab held still, so by the reduced mass the stretch of a bond to one of its atoms is too low, by up to about half where that atom is much the lighter.", "search": "The learned potential PET-MAD relaxed 112 starts, which were made by docking it at random sites. It then tried 96 changes to the lowest. Another learned potential relaxed 144 more starts. DFT relaxed 5 of the proposed structures.", "known_errors": ["Against 9 binding energies of H, O and small molecules on Ru, Rh and Ir, derived from measurements, the mean absolute error was 0.33 eV (29% of the mean size) in rev-vdW-DF2, 0.49 (43%) in r²SCAN+rVV10, 0.33 (29%) in optB88-vdW and 0.29 (25%) in RPBE. In rev-vdW-DF2, all of them were too strong. RPBE's error is mostly that of NH₃ and two alkanes, which it binds too weakly or not at all. In rev-vdW-DF2, 7 differences between them of over 0.2 eV (0.61 on average) were 25% off, and 100% had the right sign. So rev-vdW-DF2 missed our pass mark (0.2 eV and 25%, with differences under 50% off and 85% right in sign). Trends between faces are barely tested. No measured case had a halogen, a precursor or a large ligand, or was on Mo or a compound.", "A random 75 early fragments were searched again, about three times as hard and from another seed. In rev-vdW-DF2 that found a state over 0.1 eV lower (3% of a mean formation energy) in 6 of them, by at most 0.8 eV. The larger ones among them had had about 50 to 65 starts on PET-MAD, where later ones have 112."], "first_starts_that_became_something_else_on_PET-MAD": {"SiCl3SiCl* + Cl*": 27, "SiCl2SiCl2* + Cl*": 9, "SiCl3Si* + 2 Cl*": 8, "SiCl2SiCl* + 2 Cl*": 3}, "formation_energy_eV": {"reaction": "5 HCl(g) + 2 SiH4(g) → SiCl2SiCl3* + 6.5 H2(g)", "rev-vdW-DF2": -4.94, "r²SCAN+rVV10": -5.12, "optB88-vdW": -5.18, "RPBE": -3.23, "range": "1.95 eV, 42% of their mean size (0.24 eV without RPBE)", "signs": "agree"}, "in_rev-vdW-DF2": {"bonded": "Si to 1 Si", "bonds_to_the_slab_Å": {"Si2–Si(s)": [2.36]}, "own_bonds_Å": {"Cl1–Si2": 2.09, "Si2–Cl3": 2.09, "Si2–Si4": 2.37, "Si4–Cl5": 2.06, "Si4–Cl6": 2.05, "Si4–Cl7": 2.06}, "bader_charge_e": -0.28, "bader_charges_e": {"Cl1": -0.73, "Si2": 1.32, "Cl3": -0.74, "Si4": 2.06, "Cl5": -0.74, "Cl6": -0.71, "Cl7": -0.74}, "work_function_eV": {"clean": 4.95, "with_it": 5.2}, "largest_move_of_a_slab_atom_Å": 0.18, "wavenumbers_cm-1": "10 16 29 35 51 67 86 91 108 113 138 165 188 198 255 372 461 506 542 548 552", "poses_and_their_eV_above_it_on_the_structures_mesh": [["Si to 1 Si", 0.0], ["Si to 1 Si and 1 Ti", 0.14]], "structure_Å": "Cl1 0.00 0.00 2.81; Si2 0.22 1.89 1.95; Cl3 2.07 2.63 2.55; Si4 -1.24 3.20 3.28; Cl5 -3.22 2.65 3.08; Cl6 -0.69 2.84 5.23; Cl7 -1.05 5.22 2.95; Si(s) 0.06 1.56 -0.38"}, "run_times": ["a search for a fragment's poses with the learned potential PET-MAD (97 atoms): 630 s on 16 vCPUs (Intel Xeon).", "relaxations with a learned potential, and not DFT (97 atoms): 20 s on one shared H100.", "rev-vdW-DF2 relaxation of a slab, 6 runs (90 to 97 atoms): 52 to 319 s each on 16 vCPUs (AMD EPYC, Intel Xeon).", "rev-vdW-DF2 single point on a slab, with a search for lower electronic states, 3 runs (90 to 97 atoms): 22 to 345 s each on 16 vCPUs (AMD EPYC).", "r²SCAN+rVV10 single point on a slab, with a search for lower electronic states, 2 runs (90 to 97 atoms): 124 to 362 s each on 16 vCPUs (AMD EPYC, Intel Xeon).", "optB88-vdW single point on a slab, with a search for lower electronic states, 2 runs (90 to 97 atoms): 68 to 109 s each on 16 vCPUs (Intel Xeon).", "RPBE single point on a slab, with a search for lower electronic states, 2 runs (90 to 97 atoms): 38 to 57 s each on 16 vCPUs (AMD EPYC, Intel Xeon).", "rev-vdW-DF2 force constants of an adsorbate by finite differences in the DFT code, 2 runs (97 atoms): 339 to 457 s each on 16 vCPUs (AMD EPYC, Intel Xeon)."]}